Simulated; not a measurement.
{"formula": "Y2Te3", "space_group": "P2_1/m", "property": "band gap", "method": {"name": "HSE06, without phonons or spin–orbit coupling, but for the values that name the coupling", "program": "dft", "known_error": "In our tests on 150 semiconductors to which it gave 1 to 4 eV, HSE06 missed the measured gap by 0.3 eV on average, and was up to about 1 eV too narrow in ionic ones."}, "notes": ["The change that spin–orbit coupling makes to the gap is from HSE06 made self-consistent with it.", "In our tests on 16 gaps under 4 eV, HSE06 with the coupling was 0.2 eV narrower than measured on average, and it can be 1 eV narrower in an ionic crystal."], "caution": "The crystal's structure or ground state is in some doubt; see the notes after the results.", "structure": {"cell": {"a": 7.549, "b": 4.354, "c": 10.895, "beta": 101.52}, "sites": [["Y", "2e", 0.1409, 0.25, 0.1435], ["Y", "2e", 0.2679, 0.25, 0.5167], ["Te", "2e", 0.5211, 0.25, 0.3263], ["Te", "2e", 0.7515, 0.25, 0.0123], ["Te", "2e", 0.9533, 0.25, 0.6589]], "relaxed_in": "r²SCAN+rVV10", "starting_structure": "a calculated one from the Alexandria database"}, "values": {"band_gap_eV": 1.38, "gap_type": "direct", "valence_top_at": "Γ", "conduction_bottom_at": "Γ", "least_direct_gap_eV": 1.38, "band_gap_with_spin_orbit_eV": 1.12, "least_direct_gap_with_spin_orbit_eV": 1.12}, "ground_state": {"method": "r²SCAN+rVV10", "program": "dft", "energy_above_hull_meV_per_atom": 46, "band_gap_eV": 1.08, "band_gap_with_spin_orbit_eV": 0.84, "magnetic_order": "none"}, "notes_on_the_results": {"notes": ["The remaining notes are on the crystal's structure and ground state.", "The crystal lies 46 meV per atom above another structure of this formula, one from the Materials Project in space group Fddd."]}, "run_times": {"this_property": ["HSE06 single point with band energies, 2 runs (10 atoms): 21 s (12 k-points, bands at 1 k-point) and 41 s (50 k-points, bands at 6 k-points) on 16 vCPUs.", "HSE06+SOC single point with band energies (10 atoms, 12 k-points, bands at 1 k-point): 93 s on 16 vCPUs (Intel Xeon).", "Together these used 41 vCPU-minutes."]}}